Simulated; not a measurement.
{"formula": "Tl2NiBr6", "space_group": "Fm-3m", "property": "magnetic ground state among collinear orders", "method": {"name": "r²SCAN+U+rVV10 (U = 2.4 eV on Ni)", "program": "dft", "known_error": "On oxides and halides with a U in our tests, it told rightly whether a magnet has a net moment or is an antiferromagnet in 158 of 184, missed measured ordered moments by 0.3 μB on average, and gave an order to 10 of 11 that really have none. Its competing phases and elements may have used any of our builds. Put on one zero, their energies agreed within 0.13 meV per atom in nine of ten, but about one magnetic run in fifty ended in another state."}, "notes": ["The moments are spins alone, and a site's is that within a sphere whose radius is about 0.4 of its atom's shortest bond.", "The values with spin–orbit coupling rest on a further run, with no atom moved and the spins started along c. All the others leave it out.", "The polarisation is averaged over about 0.1 eV.", "Moments that are too large can reverse the polarisation's sign, as they do in iron."], "caution": "Some of these results are doubtful; see the notes after them.", "values": {"magnetic_order": "ferrimagnetic", "kind_of_order_is_decided_in_this_method": true, "net_moment_μB_per_formula_unit": 0.06, "magnetisation_T": 0.003, "site_moments_μB": {"Ni": 1.04, "Br": -0.12}, "spin_polarisation_at_fermi_level_percent": 56, "with_spin_orbit": {"sizes_of_spin_moments_μB": {"Ni": 1.04}, "net_spin_moment_μB_per_formula_unit": 0.36}, "without_it_on_the_same_k_points": {"sizes_of_spin_moments_μB": {"Ni": 1.02}, "net_spin_moment_μB_per_formula_unit": 0.37}, "list_of_orders": [{"order": "parallel spins on Ni", "energy_meV_per_magnetic_atom": 0}, {"order": "spins opposed in 1/4 of the Ni–Ni pairs at 7.07 Å", "energy_meV_per_magnetic_atom": 19.1}, {"order": "spins opposed in 2/3 of the Ni–Ni pairs at 7.07 Å", "energy_meV_per_magnetic_atom": 53}, {"order": "spins opposed in half of the Ni–Ni pairs at 7.07 Å", "energy_meV_per_magnetic_atom": 60}]}, "structure": {"cell": {"a": 10.001}, "sites": [["Tl", "8c", 0.25, 0.25, 0.25], ["Ni", "4a", 0, 0, 0], ["Br", "24e", 0.2427, 0, 0]], "relaxed_in": "r²SCAN+U+rVV10 (U = 2.4 eV on Ni)", "starting_structure": "a calculated one from the Alexandria database"}, "ground_state": {"method": "r²SCAN+U+rVV10", "program": "dft", "energy_above_hull_meV_per_atom": 143}, "notes_on_the_results": {"notes": ["By their coarse meshes of k-points, the list's energies can be several meV off.", "The sites' moments are largely cancelled by an opposed spin that is spread over the other atoms and between them.", "This is the lowest state found from nine collinear starts. The list's distances and energies, per Ni, are from rougher runs with fewer k-points, on the structure relaxed from parallel spins. With the two compared states relaxed and with the full k-points, the best other state of short period whose large spins aren't parallel (spins opposed in 2/3 of the pairs at 7.07 Å) lies 30 meV per Ni higher. An order that turns over less often, as with two layers up and two down, or unevenly, as with one spin in four, lies closer to parallel spins, at +22 meV per Ni with the full k-points, but isn't counted as the best other state. The list leaves out the state without moments, which lies at +91.", "The best other state, which lay at +53 meV per Ni in the rougher runs, has relaxed into a structure that differs from the ground state's by a strain of up to 4.5% and shifts of up to 0.14 Å. A start with parallel spins that is relaxed from there reaches no clearly lower form.", "The electrons with a U may settle in several states, and this is the lowest that a search found in this cell.", "The minority spin has a gap of 1.42 eV, with the Fermi level within 0.05 eV of its lower edge.", "The crystal comes out as a metal with its U, which suits insulators: a U favours moments, and an order of charges or orbitals that would open a gap can be missed."]}}